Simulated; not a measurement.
{"film": "amorphous InGaZnO₄ of low density (5.53 g/cm³)", "defect": "one H in an oxygen vacancy", "method": "Plane-wave PAW DFT in VASP 6.6.1, with the potentials In_d, Ga_d_GW, Zn, O and H, at 450 eV, in a periodic amorphous cell of about 72 metal atoms, made self-consistent at the one k-point (¼, ¼, ¼). Each run begins with a rough one in PBEsol, which in a charged cell gives a BRMIX warning, as it starts from neutral atoms. Every run is a single point at a structure that r²SCAN relaxed in our DFT code, in a cell that a learned potential had quenched. A defect's structure is a minimum from a search about one site. It needn't be the lowest there, nor its charge the stable one. The cell has one defect for about 100 O, and a uniform background cancels any charge. Its O are matched to the perfect film's by the least movement, which also names any vacant site, and a distance from the defect is from the nearest of that site and its H. r²SCAN and LAK are meta-GGAs, and HSE06 is a screened hybrid. A quadrupole coupling, as NMR sees it, is C_Q = eQV_zz/h, where V_zz is the largest principal value in size of the electric field gradient at the nucleus, with the atoms at rest and no spin. η is that tensor's asymmetry, from 0 to 1, and near 1 the sign of C_Q means little. Q is 2.85783 for ²H, −25.58 for ¹⁷O, 772 for ¹¹⁵In, 107 for ⁷¹Ga and 122 for ⁶⁷Zn, in mb (Pyykkö, Mol. Phys. 116, 1328, 2018), the last good to 8%. The cores are frozen, so their polarisation is left out. The atoms described are any H, any hydroxyl's O, the nearest metal to any H on metal and, where electrons are trapped, the nearby metal or pair of metals whose spheres gain most s electrons in r²SCAN. Beside an H, those must also match the metals that hold the electrons in our DFT code. If that leaves no O or no metal, the most changed one is added, which is that within 4 Å whose 1s level the defect moves most, up or down. In, Ga and Zn count as bonded to O within 2.65, 2.35 and 2.5 Å, and to H within 2.45, 2.2 and 2.25, and H to O within 1.3.", "film's_making": "The film is modelled by 8 cubic, periodic and stoichiometric cells of 168 atoms, with no surface and no hydrogen of their own. A learned potential cooled each from a melt, at 10 K/ps from 1,900 to 700 K, in a swollen box that it then released, which left it less dense, with wider voids. r²SCAN relaxed the cells to zero pressure, though a cube keeps a shear stress of about 1 GPa, and aged them: it put a vacancy (neutral, and +2) or a proton at each O, or a hydride beside each metal atom, relaxed, undid that and relaxed again, and kept any form that was over 0.04 eV lower with no O–O or metal–metal bond. A wider search can still find lower ones. A sputtered or ALD film isn't made so, and its structure may differ.", "known_errors": "Against PySCF's r²SCAN with all electrons in 11 small molecules, the gradients at In, Ga and Zn were on average 10 to 12% too small with the usual potentials, and 2 to 4% with semicore ones, which free the next s and p shells. With either they were about 4% too small at O, and 3% too large at H. In four cells of amorphous InGaZnO₄, semicore potentials raised In's by 10%, Ga's by 9% and Zn's by 4%. No value here is corrected for that. In five defects' cells with the usual potentials, a cutoff of 600 eV or four k-points moved an element's in r²SCAN by under 1% on average. No larger cell was tried, and no second code has repeated a film.", "lab_check": "Against seven measured couplings of Zn, Ga and O in crystalline oxides and hydroxides, r²SCAN's median miss was 20%, which misses our bar of 15%, LAK's 20% and HSE06's 18%. r²SCAN's were 20 to 26% too small at three Ga, 43% at the one Zn, and up to 17% too large at three O. With semicore potentials, which we tried afterwards, its median miss was 18%. We found none at In or H, or in a film.", "series": "Quadrupole couplings: single H atoms in oxygen vacancies in amorphous InGaZnO₄ of low density (5.53 g/cm³)", "cell": {"name": "cell 1, site 110", "atoms_with_no_defect": "In24 Ga24 Zn24 O96", "side_Å": 13.11, "film's_density_g/cm³": 5.53}, "charge": "−1", "hydrogen_is": "H on metal", "metals_about_the_vacant_site_in_the_perfect_film": "GaZn2", "atoms_within_4_Å_of_the_defect_or_described_below,_by_their_numbers_in_this_cell,_xyz_in_Å": "the vacant site: 0.01 -0.21 0.08; H 167: 0.00 0.00 0.00; Ga 46: 0.03 -0.05 -1.55; Zn 53: -1.51 -1.83 0.90; O 159: 0.35 -2.29 1.32; O 143: -2.54 -0.53 -0.11; O 132: 1.69 0.74 -1.92; Zn 70: 2.38 -0.10 1.63; O 129: -1.15 1.04 -2.47; O 97: -0.09 -1.73 -2.40; Zn 56: 2.53 1.81 -0.64; O 107: 0.63 2.05 2.51; Ga 33: 0.15 -1.70 3.05; Zn 48: -3.01 0.65 1.35; O 90: -1.62 -1.20 2.87; Zn 49: -2.86 1.04 -1.56; O 112: 1.51 -0.51 3.27; O 155: -2.03 -3.16 -0.44; Zn 52: -0.31 -3.49 -1.45; O 88: 2.99 1.72 1.29; O 89: -2.98 2.21 -0.04; In 10: 4.01 -1.21 -0.07", "about_this_form": ["A wider search in r²SCAN has since found a lower form at this site and charge.", "Its H is bonded as at charge +1, and metals nearby trap the two further electrons. Except in Ga-rich films with no In, such forms nearly always lie over their site's form at +1 in HSE06, even with the Fermi level at the conduction edge."], "nuclei": [{"nucleus": "²H of atom 167", "is": "an H on metal", "neighbours_(and_how_many_O_each_metal_has)": "Ga at 1.55 Å (3 O); nearest O at 2.60 and 2.66 Å", "C_Q_MHz": {"r²SCAN": 0.077, "LAK": 0.081, "HSE06": 0.078}, "η": {"r²SCAN": 0.08, "LAK": 0.09, "HSE06": 0.09}}, {"nucleus": "¹⁷O of atom 107", "is": "the most changed O within 4 Å", "neighbours_(and_how_many_O_each_metal_has)": "Ga at 1.83 Å (4 O), Zn at 1.91 Å (4 O), In at 2.13 Å (5 O)", "from_the_defect_Å": 3.3, "in_the_perfect_film": "Ga at 1.85 Å (4 O), Zn at 2.02 Å (4 O), Zn at 2.06 Å (5 O), In at 2.28 Å (6 O)", "moved_from_there_Å": 0.29, "in_the_perfect_film_in_r²SCAN": {"C_Q_MHz": 2.95, "η": 0.81}, "C_Q_MHz": {"r²SCAN": 3.57, "LAK": 3.35, "HSE06": 3.72}, "η": {"r²SCAN": 0.8, "LAK": 0.81, "HSE06": 0.8}}, {"nucleus": "⁷¹Ga of atom 46", "is": "the nearest metal to an H on metal", "neighbours": "O at 1.85, 1.88 and 1.88 Å; H at 1.55 Å; nearest metal Zn at 3.09 Å", "from_the_defect_Å": 1.55, "in_the_perfect_film": "O at 1.80, 1.83, 1.84 and 1.88 Å; nearest metal Ga at 3.00 Å", "moved_from_there_Å": 0.23, "in_the_perfect_film_in_r²SCAN": {"C_Q_MHz": -10.4, "η": 0.54}, "C_Q_MHz": {"r²SCAN": -25.1, "LAK": -24.9, "HSE06": -25.6}, "η": {"r²SCAN": 0.04, "LAK": 0.04, "HSE06": 0.05}}, {"nucleus": "¹¹⁵In of atom 10", "is": "a metal with a share of the trapped electrons", "neighbours": "O at 2.14, 2.21, 2.30 and 2.42 Å; nearest metal Zn at 2.61 Å", "from_the_defect_Å": 4.13, "in_the_perfect_film": "O at 2.05, 2.14, 2.18, 2.19 and 2.22 Å; nearest metal Ga at 2.98 Å", "moved_from_there_Å": 0.37, "s_electrons_gained_in_r²SCAN": 0.17, "in_the_perfect_film_in_r²SCAN": {"C_Q_MHz": -203, "η": 0.76}, "C_Q_MHz": {"r²SCAN": -241, "LAK": -255, "HSE06": -257}, "η": {"r²SCAN": 0.07, "LAK": 0.06, "HSE06": 0.06}}, {"nucleus": "⁶⁷Zn of atom 70", "is": "a metal with a share of the trapped electrons", "neighbours": "O at 1.90 and 1.94 Å; nearest metal In at 2.61 Å", "from_the_defect_Å": 2.83, "in_the_perfect_film": "O at 1.87, 1.99, 2.02 and 2.02 Å; nearest metal Zn at 2.86 Å", "moved_from_there_Å": 1.24, "s_electrons_gained_in_r²SCAN": 0.1, "in_the_perfect_film_in_r²SCAN": {"C_Q_MHz": -19.0, "η": 0.52}, "C_Q_MHz": {"r²SCAN": 44.6, "LAK": 45.7, "HSE06": 45.6}, "η": {"r²SCAN": 0.39, "LAK": 0.37, "HSE06": 0.4}}], "other_atoms_within_4_Å": {"columns": "the atom (and its neighbours), its distance from the defect in Å, C_Q in MHz in the perfect film in r²SCAN, the same here in r²SCAN, LAK and HSE06, and η here in r²SCAN", "rows": ["Zn 53 (4 O) 2.37 43.0 33.1 33.8 33.6 0.37", "O 159 (InGaZn) 2.44 -5.04 4.34 4.01 4.58 0.63", "O 143 (InZn3) 2.58 -3.32 -3.75 -3.63 -3.86 0.97", "O 132 (Ga2Zn) 2.67 4.74 4.92 4.55 5.11 0.22", "O 129 (Ga2Zn) 2.91 5.53 5.26 4.84 5.49 0.69", "O 97 (Ga2Zn) 2.91 5.34 5.08 4.69 5.31 0.70", "Zn 56 (4 O) 3.18 14.7 -21.8 -22.1 -23.0 0.20", "Ga 33 (4 O) 3.33 -22.5 -12.8 -12.8 -13.6 0.23", "Zn 48 (4 O) 3.36 -21.8 -27.3 -27.7 -28.5 0.75", "O 90 (InGaZn) 3.37 5.53 5.47 5.03 5.68 0.26", "Zn 49 (4 O) 3.42 21.2 29.1 29.5 29.5 0.12", "O 112 (InGaZn, was InGa2Zn) 3.53 2.32 4.84 4.60 4.97 0.30", "O 155 (In2Zn2) 3.62 3.24 1.23 0.97 1.42 0.18", "Zn 52 (4 O) 3.63 27.7 23.8 24.1 23.9 0.81", "O 88 (InGaZn2, was InZn3) 3.68 3.13 -1.75 -1.66 -1.74 0.49", "O 89 (GaZn3, was GaZn2) 3.71 4.23 3.77 3.53 3.93 0.60"]}, "run_times": ["r²SCAN ground state, with core levels and field gradients, in VASP, 2 runs (168 atoms): 749 to 1,008 s each on 16 vCPUs (AMD EPYC, Intel Xeon).", "LAK ground state, with core levels and field gradients, in VASP (168 atoms): 982 s on 16 vCPUs (Intel Xeon).", "HSE06 ground state, with core levels and field gradients, in VASP (168 atoms): 2,955 s on 16 vCPUs (AMD EPYC)."]}